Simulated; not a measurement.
{"formula": "Ca3In2Si3O12", "space_group": "Ia-3d", "property": "vacancy", "of": {"defect": "O vacancy", "charge": 0}, "method": {"name": "r²SCAN supercell, relaxed in a fixed cell", "program": "dft", "known_error": "In 25 pure metals the vacancy's energy was 0.3 eV from the measured one on average and up to 1.1 eV off, and O's in twelve oxides 0.8 eV and up to 1.9; no alloy or metallic compound was checked, and of magnetic compounds only two oxides, whose O vacancies were 0.3 and 0.9 eV too high."}, "notes": ["It is in a supercell of 80 atoms that repeats every 10.7 Å.", "In the compound the chemical potential of O is at most its element's, and wherever it is lower, the vacancy costs less by as much.", "Only the neutral defect was calculated, though in a crystal with a gap a charged one may cost less.", "The remaining notes are on the crystal's structure and ground state.", "The gap in r²SCAN is typically 20 to 30% too narrow, by our tests."], "values": {"formation_energy_with_its_atom_put_in_its_element_eV": 5.75, "the_same_with_no_atom_moved_eV": 6.15, "element_as": "O₂ molecules", "change_of_net_moment_muB": 0.0}, "structure": {"cell": {"a": 12.331}, "sites": [["Ca", "24c", 0.125, 0, 0.25], ["In", "16a", 0, 0, 0], ["Si", "24d", 0.375, 0, 0.25], ["O", "96h", 0.0404, 0.0528, 0.6611]], "relaxed_in": "r²SCAN", "starting_structure": "a calculated one from the Materials Project"}, "ground_state": {"method": "r²SCAN", "program": "dft", "energy_above_hull_meV_per_atom": 0, "magnetic_order": "none"}, "notes_on_the_results": {"notes": ["Relaxing moves the nearest atom, Si, by 0.09 Å inwards. The only distance that shortens by 0.4 Å or more, to under 3.6 Å, is In–Si, from 3.45 to 2.96 Å.", "The crystal's gap in r²SCAN is 4.57 eV, and the vacancy leaves 2.0 electrons in it, about 1.5 eV above the valence band.", "A learned potential (PET-OMat) gave DFT its first guess, and found no other low minimum by pushing the atoms around this vacancy. From the undistorted crystal, DFT reached the same energy."]}, "run_times": {"this_property": ["The learned potential PET-OMat, relaxations of a supercell with a vacancy (79 atoms, 1 defect position): 85 s on 16 vCPUs (AMD EPYC).", "r²SCAN relaxation in a fixed cell, 3 runs (2×2×2 k-mesh): from 24 s (80 atoms, 4 steps) to 30 s (79 atoms, 6 steps) on 16 vCPUs (AMD EPYC), summing to 83 s.", "r²SCAN single point, 7 runs: from 11 s (80 atoms, 3×3×3 k-mesh) to 47 s (79 atoms, 3×3×3 k-mesh) on 16 vCPUs (AMD EPYC), summing to 3.5 min.", "r²SCAN single point (80 atoms, 2×2×2 k-mesh): 30 s on 4 vCPUs (Intel Xeon).", "Together these used 1.7 vCPU-hours.", "Its runs, timed or not, include those on the perfect crystal, but not any shared ones behind its element's energy."]}}